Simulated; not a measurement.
{"formula": "RbSeF6", "space_group": "R-3m", "property": "electric field gradients and quadrupole couplings", "method": {"name": "r²SCAN", "program": "dft", "known_error": "In our tests on 74 crystals, none a known magnet or with a U, 83 quadrupole couplings lay typically 10% from the measured ones, but small ones can be far off, and in four salts with nearly degenerate d orbitals Fe's Mössbauer splittings were mostly 1.6 to 3 times too large."}, "notes": ["The gradients are for atoms at rest. Vzz is the tensor's principal value of largest size. A coupling is the size of eQVzz/h, for the isotope's tabulated quadrupole moment Q (Stone, IAEA, INDC(NDS)-0833, 2021).", "The gradients are those of the magnetic state, whose order, uneven filling of the orbitals or slight distortion can give a site a gradient or an asymmetry that the structure's symmetry forbids. Where it makes a site's atoms differ, the largest is given. An NQR line leaves out the hyperfine field of that order, which would split it.", "The remaining notes are on the crystal's structure and ground state.", "r²SCAN can choose the wrong magnetic order, or give one to a crystal that really has none."], "caution": "The crystal's structure or ground state is in some doubt; see the notes after the results.", "values": {"sites": {"Rb": {"Vzz_1e21_V_per_m2": 1.03, "asymmetry": 0.0, "Vzz_axis": "along c", "isotope": "87Rb", "quadrupole_coupling_size_MHz": 3.33, "highest_NQR_line_MHz": 1.66}, "Se": {"Vzz_1e21_V_per_m2": -0.182, "asymmetry": 0.0}, "F": {"Vzz_1e21_V_per_m2": 20.5, "asymmetry": 0.07}}}, "structure": {"cell": {"a": 7.691, "c": 7.534}, "sites": [["Rb", "3a", 0, 0, 0], ["Se", "3b", 0, 0, 0.5], ["F", "18h", 0.111, 0.889, 0.6426]], "relaxed_in": "r²SCAN", "starting_structure": "a calculated one from the Alexandria database"}, "ground_state": {"method": "r²SCAN", "program": "dft", "energy_above_hull_meV_per_atom": 37, "magnetic_order": "antiferromagnetic", "kind_of_order_is_decided_in_this_method": false}, "notes_on_the_results": {"notes": ["The remaining notes are on the crystal's structure and ground state.", "The magnetic order is undecided, since the lowest states are too close to rank with confidence.", "The gap depends on the order: in r²SCAN and on the same k-points, another state, with a net moment of 1.0 μB per formula unit, has a gap that is 0.37 eV narrower.", "Where a spin is spread over several atoms, as here, the gap in r²SCAN was typically about half of HSE06's in our tests."]}, "run_times": {"this_property": ["r²SCAN single point with electric field gradients (32 atoms, 108 k-points, spin-polarised): 47 s on 16 vCPUs (Intel Xeon)."]}}